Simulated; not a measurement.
{"formula": "Tl3MnSe4", "space_group": "I-43m", "property": "band gap", "method": {"name": "HSE06, without phonons or spin–orbit coupling", "program": "dft", "known_error": "In our tests HSE06 and r²SCAN disagreed on which magnets are half-metals, as on Co₂MnSi and Co₂FeSi, and we have no test of one spin's gap against measurement."}, "notes": ["HSE06 exaggerates a metal's splitting of the spins, and can make a half-metal of one that really has no such gap, or no moments.", "The calculation keeps the crystal's symmetry, so it could miss a gap that needs orbitals or charges to order, or atoms to pair.", "The remaining notes are on the crystal's structure and ground state.", "Without a U, r²SCAN+rVV10 can turn an insulating sulfide or selenide with moments into a metal, as r²SCAN did GaV₄S₈ in our tests, though most such metals had no gap in HSE06 either.", "r²SCAN+rVV10 can give a metal moments that are too large, or that the real one lacks, and can choose the wrong order."], "structure": {"cell": {"a": 7.658}, "sites": [["Tl", "6b", 0, 0.5, 0.5], ["Mn", "2a", 0, 0, 0], ["Se", "8c", 0.1709, 0.1709, 0.1709]], "relaxed_in": "r²SCAN+rVV10", "starting_structure": "a calculated one from the Alexandria database"}, "values": {"band_gap_eV": 0.0, "gap_of_one_spin_eV": 2.44}, "ground_state": {"method": "r²SCAN+rVV10", "program": "dft", "energy_above_hull_meV_per_atom": 111, "band_gap_eV": 0.0, "band_gap_with_spin_orbit_eV": 0.0, "magnetic_order": "ferromagnetic"}, "notes_on_the_results": {"notes": ["The valence and conduction bands overlap, by at least 0.68 eV.", "It is a half-metal in HSE06: the minority spin has a gap of 2.44 eV, with the Fermi level about 0.7 eV above the gap's lower edge.", "In r²SCAN+rVV10 it is a half-metal too."]}, "run_times": {"this_property": ["HSE06 single point with band energies (8 atoms, 4×4×4 k-mesh, bands at 4 k-points, spin-polarised): 82 s on 16 vCPUs (Intel Xeon).", "PBEsol+U single point, 2 runs (8 atoms, 3×3×3 k-mesh, spin-polarised): 9 to 13 s each on 4 vCPUs (Intel Xeon).", "PBEsol+U search for the lowest filling of the orbitals (8 atoms, 3×3×3 k-mesh, spin-polarised, light settings): 43 s on 4 vCPUs (Intel Xeon).", "HSE06 single point (8 atoms, 4×4×4 k-mesh, spin-polarised): 39 s on 16 vCPUs (Intel Xeon).", "Together these used 37 vCPU-minutes."]}}